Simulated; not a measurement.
{"formula": "ScZrAl", "space_group": "P4/nmm", "property": "magnetic moments under pressure", "method": {"name": "r²SCAN, from cells of slightly less and more volume with the shape and atoms relaxed, at 0 K", "program": "dft", "known_error": "In our tests of r²SCAN on three strongly magnetic metals, the net moment's fall with pressure was within 12% of the measured one in two of them, but three times too small in YFe₂, and in 29 crystals whose d ln m/d ln V was 1 or more, another meta-GGA found no magnetic order in half, and typically differed by a factor of two in the rest."}, "caution": "The crystal's structure or ground state is in some doubt; see the notes after the results.", "values": {"log_moment_slope_with_log_volume": null, "hydrostatic_bulk_modulus_GPa": 84.4}, "structure": {"origin_choice": 2, "cell": {"a": 3.119, "c": 12.948}, "sites": [["Sc", "2c", 0.25, 0.25, 0.0977], ["Zr", "2c", 0.25, 0.25, 0.4087], ["Al", "2c", 0.25, 0.25, 0.748]], "relaxed_in": "r²SCAN", "starting_structure": "a calculated one from the Alexandria database"}, "ground_state": {"method": "r²SCAN", "program": "dft", "energy_above_hull_meV_per_atom": 82, "magnetic_order": "ferromagnetic", "kind_of_order_is_decided_in_this_method": false}, "notes_on_the_results": {"notes": ["With 2% less and more volume (steps of 0.02 in ln V), and the shape and atoms relaxed, in the same magnetic order, the pressure changes by +1.73 and −1.64 GPa, which is a bulk modulus of 84.4 GPa. Each 1% of volume changes a by 0.36% and c by 0.28%.", "The moments are too weak for a slope, at 0.049 μB per atom. From the squeezed cell to the stretched one, the integral of the spin density's size is 0.000, 0.049 and 0.053 μB per atom.", "The remaining notes are on the crystal's structure and ground state.", "The magnetic order is undecided, since the lowest states are too close to rank with confidence. DFT often gives a metal weak moments that the real one lacks, so this one's may not be real."]}, "run_times": {"this_property": ["r²SCAN relaxation in a fixed cell, 9 runs (6 atoms, 676 k-points, spin-polarised): from 10 s (4 steps) to 60 s (3 steps) on 16 vCPUs, summing to 4.1 min."]}}